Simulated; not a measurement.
{"formula": "NdSmGeI2", "space_group": "P3m1", "property": "effective masses", "method": {"name": "r²SCAN+rVV10 without spin–orbit coupling or phonons, as the bare bands' conductivity masses, averaged over each edge's carriers at 300 K", "program": "Our DFT code and BoltzTraP2 26.3.1", "known_error": "We have no test with 4f electrons in the core, and in our tests on two lead chalcogenides, of whose gaps spin–orbit coupling takes much, masses without it were about four times the measured ones or more."}, "notes": ["A carrier's mass is the harmonic mean over directions.", "The distance to the next band is the least at one k-point, among the states within 0.1 eV of the edge.", "Real 4f levels, which are left out, can lie within the gap, and then take the place of a band edge.", "Spin–orbit coupling splits a degenerate valence top, and can make the holes' density-of-states mass lighter.", "The remaining notes are on the crystal's structure and ground state.", "Nd and Sm are calculated as trivalent, with their 4f electrons held in the core, so those moments and levels are left out. Their PAW files are pslibrary's, regenerated with an added f projector that was set by agreement with VASP.", "With spin–orbit coupling a gap in r²SCAN+rVV10 is usually too narrow, so it needn't be nearer the real one than the gap without.", "The ground state's values with spin–orbit coupling are our DFT code's without it, plus the changes that VASP finds in r²SCAN, since our DFT code can't add it with our PAW files that hold 4f electrons in the core."], "caution": "Some of these results are doubtful; see the notes after them.", "values": {"electron_mass_mₑ": 0.3, "electron_masses_by_direction_mₑ": {"in the ab plane": 0.21, "along c": 1.2}, "electron_density_of_states_mass_mₑ": 1.0, "effective_density_of_conduction_states_at_300_K_per_cm3": 2.6e+19, "conduction_bottom_at": "M", "distance_to_the_next_conduction_band_eV": 2.49, "hole_mass_mₑ": 1.0, "hole_masses_by_direction_mₑ": {"in the ab plane": 0.72, "along c": 7.6}, "hole_density_of_states_mass_mₑ": 2.0, "effective_density_of_valence_states_at_300_K_per_cm3": 6.9e+19, "valence_top_at": "Γ", "distance_to_the_next_valence_band_eV": 0.0}, "structure": {"cell": {"a": 4.318, "c": 10.748}, "sites": [["Nd", "1a", 0, 0, 0], ["Sm", "1b", "1/3", "2/3", 0.3014], ["Ge", "1c", "2/3", "1/3", 0.1528], ["I", "1a", 0, 0, 0.4881], ["I", "1b", "1/3", "2/3", 0.8083]], "relaxed_in": "r²SCAN+rVV10", "starting_structure": "a calculated one from the Open Quantum Materials Database"}, "ground_state": {"method": "r²SCAN+rVV10", "program": "our DFT code", "energy_above_hull_meV_per_atom": 3, "magnetic_order_without_4f_moments": "none"}, "notes_on_the_results": {"notes": ["Spin–orbit coupling, which is left out, takes much of r²SCAN+rVV10's gap, so the real masses may be far from these, and even several times lighter.", "Two bands meet at the valence top, to within 5 meV.", "Spin–orbit coupling, which is left out, may take much of so narrow a gap or invert it, which would make these masses false.", "The remaining notes are on the crystal's structure and ground state.", "Sm's empty 4f level may really lie below the conduction band, and narrow the gap. Sm is really divalent in salts such as its diiodide, but is held trivalent here. So this crystal may really lie above a mixture that holds Sm²⁺. Nd is really divalent in salts such as its diiodide, but is held trivalent here. So this crystal may really lie above a mixture that holds Nd²⁺.", "The ground state's band edges weren't searched for again with spin–orbit coupling, so its gap with that may be too wide.", "In r²SCAN+rVV10, a gap as narrow as this crystal's is often half the real one, or less."]}, "run_times": {"this_property": ["Our DFT code, r²SCAN+rVV10 single point with band energies (5 atoms, 144 k-points, bands at 50 k-points): 19 s on 4 vCPUs (Intel Xeon).", "Our DFT code, r²SCAN+rVV10 single point with band energies, 5 runs (5 atoms, 144 k-points): from 9 s (bands at 169 k-points) to 24 s (bands at 320 k-points) on 16 vCPUs (Intel Xeon), summing to 76 s.", "BoltzTraP2, band interpolation and Boltzmann transport (5 atoms, 3 bands, 677 irreducible k-points): 41 s on 4 vCPUs (AMD EPYC).", "Together these used 24 vCPU-minutes."]}}